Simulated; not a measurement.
{"material": "amorphous Al₀.₆Sr₀.₄O₁.₃ on InAs", "family": "amorphous insulators on silicon, germanium and other cubic channels", "design": {"channel": "InAs", "host": "Al", "guest": "Sr", "share": 0.4, "nitrogen": 0}, "what": "one cell of amorphous Al₀.₆Sr₀.₄O₁.₃", "formula": "Al30Sr20O65", "method": "Quenched from the melt with the learned potential PET-MAD, which also gave the vibrations, and relaxed with its cell in r²SCAN (our DFT code). The gap with vibrations is from one snapshot, so its difference from the gap at rest is noisy. A gap is at Γ. It passes over one filled level for every 20 anions, and up to as many empty ones that are spread over fewer than ten atoms. Our DFT code is version 0.2.0, and VASP is version 6.6.1, in our patched build r10. PET-MAD gives forces in two ways, as the gradient of its energy and by a quicker direct prediction, which needn't agree with it. This cell was quenched with the gradient, and the glasses in the method's own check against measurements with the direct forces. The optical permittivity is from r²SCAN in VASP.", "check_against_measurements": {"summary": "This method failed its check, against internal photoemission from one group on 12 channels and photoemission from seven groups on silicon. Between channels, a change in the insulator's conduction edge over the channel's valence edge was 0.68 eV off (root mean square), where 0.5 was allowed and predicting no change gives 0.70. A change of insulator was 0.69 eV off for electrons, against 0.64, and 0.87 for holes, against 0.92. Without silica, both were about twice as far off as predicting no change. Against internal photoemission, the conduction edges of insulators other than silica lay 0.5 eV too low on silicon, on average, and 0.5 eV too high on germanium. Barriers for holes were 0.7 eV too high on average, and Al₂O₃'s and HfO₂'s on silicon 0.9 to 2.3 eV too high. Nine of the alloy channels weren't compared, SiGe among them. The channel's gap, which the barrier for electrons subtracts, is unchecked, as are the density, the permittivity and the bonds.", "properties": {}}, "caveats": ["By our own rule, a cell is partly crystallised if its cations' strongest Bragg peak is over half a perfect crystal's. Glassy ones have 0.15 to 0.4 of it, and some lie between.", "The hybrid's gaps of these glasses can miss those of real films by about 2 eV either way. Silica's is 9.9 eV against a measured 8.9 (Afanas'ev and Stesmans, 2000)."], "quench_ps": 13.8, "partly_crystallised": false, "density_g_cm3": 3.469, "optical_permittivity_zz": 2.723, "gap_ev": {"r2scan": 3.865, "hse06": 4.872, "dielectric_dependent_pbe0": 6.691, "dielectric_dependent_pbe0_with_vibrations": 6.569}, "cations": {"Al": {"anions_around": 4.033, "median_bond_angstrom": 1.761}, "Sr": {"anions_around": 6.25, "median_bond_angstrom": 2.587}}, "largest_force_left_ev_angstrom": 0.021, "structure_from_learned_potential": {"lattice_angstrom": [[11.989, 0.0, 0.0], [0.0, 11.989, 0.0], [0.0, 0.0, 11.989]], "sites_fractional": [["O", 0.4942, 0.8761, 0.5794], ["O", 0.7208, 0.0389, 0.7717], ["Sr", 0.4298, 0.6785, 0.9213], ["O", 0.7435, 0.2824, 0.8819], ["Al", 0.9195, 0.7901, 0.7643], ["Al", 0.7489, 0.8226, 0.972], ["Al", 0.0825, 0.0755, 0.0921], ["Al", 0.4166, 0.611, 0.1805], ["O", 0.3773, 0.0185, 0.4305], ["Sr", 0.1695, 0.691, 0.6862], ["O", 0.4771, 0.9914, 0.7906], ["Al", 0.1779, 0.4841, 0.8669], ["Sr", 0.268, 0.3422, 0.1615], ["O", 0.7021, 0.5018, 0.3815], ["Al", 0.9531, 0.504, 0.7165], ["Sr", 0.8801, 0.8709, 0.2686], ["Al", 0.4974, 0.4117, 0.0248], ["O", 0.9232, 0.5362, 0.3324], ["O", 0.052, 0.8579, 0.7677], ["Al", 0.1955, 0.1185, 0.8648], ["O", 0.0213, 0.1885, 0.4234], ["Al", 0.8465, 0.1299, 0.1822], ["O", 0.4, 0.0182, 0.1683], ["Al", 0.4238, 0.7554, 0.6297], ["O", 0.4608, 0.8067, 0.358], ["O", 0.2332, 0.0001, 0.7768], ["Al", 0.67, 0.2325, 0.9974], ["Sr", 0.2271, 0.9963, 0.3026], ["O", 0.9687, 0.4635, 0.573], ["O", 0.6735, 0.2317, 0.4028], ["O", 0.8393, 0.0518, 0.5139], ["O", 0.1899, 0.8786, 0.5811], ["O", 0.9465, 0.0334, 0.1227], ["Al", 0.6006, 0.0295, 0.8596], ["O", 0.6614, 0.3304, 0.6431], ["O", 0.6909, 0.6868, 0.9578], ["O", 0.3161, 0.106, 0.9518], ["O", 0.8231, 0.4527, 0.7602], ["O", 0.8754, 0.8395, 0.9008], ["Al", 0.424, 0.2028, 0.909], ["Sr", 0.8759, 0.0823, 0.9063], ["Al", 0.3548, 0.9175, 0.824], ["Sr", 0.8716, 0.6678, 0.531], ["Sr", 0.1085, 0.5269, 0.4179], ["O", 0.4138, 0.2452, 0.7686], ["O", 0.3711, 0.6085, 0.3173], ["O", 0.1916, 0.6346, 0.8918], ["O", 0.5339, 0.4964, 0.9128], ["Al", 0.4866, 0.9226, 0.4419], ["O", 0.2974, 0.453, 0.7858], ["Sr", 0.3907, 0.08, 0.6225], ["Al", 0.986, 0.0571, 0.4863], ["Sr", 0.9786, 0.4801, 0.1483], ["O", 0.772, 0.7233, 0.3567], ["O", 0.4002, 0.3071, 0.0038], ["O", 0.4799, 0.447, 0.4992], ["O", 0.3695, 0.3122, 0.3347], ["O", 0.1667, 0.4582, 0.0156], ["Al", 0.2929, 0.3196, 0.7269], ["Al", 0.1224, 0.9536, 0.6824], ["O", 0.54, 0.6886, 0.1463], ["Sr", 0.0565, 0.2727, 0.6318], ["O", 0.468, 0.2247, 0.5168], ["Al", 0.7754, 0.0927, 0.6449], ["O", 0.1005, 0.3798, 0.2808], ["O", 0.6499, 0.1043, 0.5701], ["O", 0.8251, 0.8178, 0.6596], ["O", 0.5355, 0.6659, 0.665], ["Sr", 0.7336, 0.4906, 0.9399], ["O", 0.7577, 0.1429, 0.0672], ["O", 0.7933, 0.0546, 0.2941], ["O", 0.3143, 0.6497, 0.0862], ["Al", 0.7162, 0.0792, 0.4194], ["Al", 0.12, 0.8279, 0.4631], ["O", 0.0646, 0.4435, 0.7864], ["O", 0.215, 0.8021, 0.3546], ["Al", 0.383, 0.34, 0.4788], ["O", 0.3535, 0.7892, 0.7539], ["O", 0.0481, 0.0624, 0.6215], ["O", 0.7452, 0.8144, 0.1207], ["Sr", 0.5689, 0.3939, 0.2888], ["Al", 0.6806, 0.6792, 0.1073], ["Al", 0.79, 0.5892, 0.3032], ["Sr", 0.5529, 0.6241, 0.4519], ["Al", 0.3365, 0.7311, 0.3875], ["Al", 0.0445, 0.2454, 0.2867], ["Al", 0.6082, 0.2429, 0.5398], ["O", 0.2721, 0.329, 0.5799], ["O", 0.3487, 0.8784, 0.9632], ["O", 0.6222, 0.346, 0.0741], ["Sr", 0.5615, 0.8928, 0.1909], ["Al", 0.1854, 0.6044, 0.04], ["O", 0.5608, 0.1486, 0.937], ["O", 0.6022, 0.9895, 0.3794], ["Al", 0.3195, 0.9903, 0.0525], ["O", 0.1881, 0.2317, 0.7783], ["O", 0.1796, 0.9651, 0.0961], ["O", 0.0346, 0.9398, 0.4094], ["O", 0.3389, 0.692, 0.5307], ["O", 0.764, 0.5699, 0.1558], ["Al", 0.7702, 0.3174, 0.7418], ["Sr", 0.5069, 0.463, 0.7059], ["O", 0.9572, 0.6495, 0.7375], ["O", 0.0769, 0.1042, 0.9467], ["O", 0.1323, 0.1652, 0.1971], ["Sr", 0.0862, 0.8197, 0.9736], ["O", 0.6425, 0.9142, 0.9364], ["O", 0.4479, 0.4729, 0.1473], ["Sr", 0.8459, 0.3625, 0.4277], ["Sr", 0.6445, 0.8376, 0.7135], ["Sr", 0.4737, 0.1439, 0.3155], ["O", 0.8563, 0.2092, 0.6893], ["O", 0.0603, 0.7032, 0.5032], ["O", 0.0653, 0.6601, 0.0965], ["O", 0.9093, 0.2572, 0.2255]]}, "structure_after_r2scan": {"lattice_angstrom": [[11.944, -0.228, 0.192], [-0.228, 12.362, 0.029], [0.192, 0.029, 11.682]], "sites_fractional": [["O", 0.4933, 0.8797, 0.5746], ["O", 0.7251, 0.0408, 0.7755], ["Sr", 0.4409, 0.6675, 0.8961], ["O", 0.7315, 0.3021, 0.8725], ["Al", 0.9231, 0.7798, 0.7736], ["Al", 0.7364, 0.817, 0.9797], ["Al", 0.0807, 0.0736, 0.0956], ["Al", 0.4108, 0.6034, 0.1844], ["O", 0.3783, 0.0249, 0.4328], ["Sr", 0.1684, 0.6986, 0.6831], ["O", 0.4828, 0.9844, 0.7972], ["Al", 0.1884, 0.4768, 0.8611], ["Sr", 0.2677, 0.3374, 0.162], ["O", 0.7074, 0.4989, 0.388], ["Al", 0.9645, 0.5046, 0.7186], ["Sr", 0.862, 0.8792, 0.2825], ["Al", 0.4976, 0.4099, 0.0234], ["O", 0.9283, 0.536, 0.3263], ["O", 0.0537, 0.8556, 0.7806], ["Al", 0.1996, 0.114, 0.8619], ["O", 0.0229, 0.1787, 0.4287], ["Al", 0.8467, 0.1352, 0.1793], ["O", 0.3996, 0.0173, 0.1685], ["Al", 0.4226, 0.7601, 0.6256], ["O", 0.4493, 0.813, 0.3519], ["O", 0.2386, 0.0015, 0.7708], ["Al", 0.6737, 0.2388, 0.9931], ["Sr", 0.22, 0.0078, 0.3167], ["O", 0.9831, 0.4671, 0.5717], ["O", 0.6814, 0.2305, 0.3981], ["O", 0.8284, 0.0489, 0.5196], ["O", 0.1788, 0.8825, 0.5777], ["O", 0.9407, 0.0352, 0.1236], ["Al", 0.6026, 0.0274, 0.8694], ["O", 0.6647, 0.3452, 0.6292], ["O", 0.6643, 0.689, 0.9716], ["O", 0.3161, 0.1044, 0.954], ["O", 0.8251, 0.464, 0.7514], ["O", 0.8662, 0.8289, 0.9081], ["Al", 0.4284, 0.1996, 0.9122], ["Sr", 0.8817, 0.0451, 0.915], ["Al", 0.352, 0.9163, 0.8234], ["Sr", 0.8673, 0.6507, 0.5396], ["Sr", 0.1164, 0.5405, 0.4054], ["O", 0.4172, 0.237, 0.768], ["O", 0.3328, 0.6142, 0.312], ["O", 0.2094, 0.6222, 0.8805], ["O", 0.5353, 0.4924, 0.9061], ["Al", 0.478, 0.9263, 0.4359], ["O", 0.3085, 0.4404, 0.7819], ["Sr", 0.413, 0.0841, 0.6248], ["Al", 0.9785, 0.0531, 0.4959], ["Sr", 0.9892, 0.4711, 0.1436], ["O", 0.7709, 0.7129, 0.3628], ["O", 0.4032, 0.3027, 0.0049], ["O", 0.4695, 0.4578, 0.481], ["O", 0.3738, 0.3033, 0.3261], ["O", 0.1775, 0.4555, 0.0152], ["Al", 0.2998, 0.3099, 0.7261], ["Al", 0.1187, 0.9534, 0.687], ["O", 0.5448, 0.6712, 0.1942], ["Sr", 0.0624, 0.2749, 0.6296], ["O", 0.4737, 0.2376, 0.5118], ["Al", 0.7702, 0.108, 0.6479], ["O", 0.1003, 0.3754, 0.2902], ["O", 0.6415, 0.1148, 0.5777], ["O", 0.8321, 0.7999, 0.6649], ["O", 0.5312, 0.6747, 0.6636], ["Sr", 0.7323, 0.5008, 0.9372], ["O", 0.7659, 0.1546, 0.0582], ["O", 0.7906, 0.0594, 0.2929], ["O", 0.3334, 0.648, 0.072], ["Al", 0.7124, 0.0836, 0.4191], ["Al", 0.1066, 0.8301, 0.4618], ["O", 0.0684, 0.4393, 0.789], ["O", 0.2071, 0.8136, 0.3511], ["Al", 0.3832, 0.3404, 0.4706], ["O", 0.3495, 0.793, 0.7522], ["O", 0.0362, 0.0564, 0.6352], ["O", 0.7379, 0.8096, 0.1316], ["Sr", 0.5751, 0.3961, 0.2859], ["Al", 0.676, 0.6753, 0.1254], ["Al", 0.7965, 0.5855, 0.3038], ["Sr", 0.5526, 0.6337, 0.4309], ["Al", 0.3222, 0.7383, 0.3824], ["Al", 0.0446, 0.2426, 0.2916], ["Al", 0.6132, 0.2489, 0.5351], ["O", 0.2749, 0.3205, 0.5779], ["O", 0.3284, 0.8811, 0.966], ["O", 0.6207, 0.3462, 0.0745], ["Sr", 0.5484, 0.8877, 0.1798], ["Al", 0.202, 0.5982, 0.0327], ["O", 0.5635, 0.1474, 0.9406], ["O", 0.5999, 0.992, 0.3771], ["Al", 0.3129, 0.9923, 0.0566], ["O", 0.1885, 0.2281, 0.7808], ["O", 0.1733, 0.9678, 0.1101], ["O", 0.0218, 0.9391, 0.4151], ["O", 0.332, 0.7003, 0.5289], ["O", 0.7652, 0.5704, 0.1544], ["Al", 0.7692, 0.3326, 0.7318], ["Sr", 0.5092, 0.4678, 0.6905], ["O", 0.9676, 0.6454, 0.7502], ["O", 0.0791, 0.0912, 0.9455], ["O", 0.1311, 0.1669, 0.1968], ["Sr", 0.1062, 0.8136, 0.9879], ["O", 0.645, 0.9203, 0.9531], ["O", 0.445, 0.4711, 0.1488], ["Sr", 0.8525, 0.3677, 0.4297], ["Sr", 0.6538, 0.8529, 0.6915], ["Sr", 0.4793, 0.1456, 0.3061], ["O", 0.8496, 0.2281, 0.6711], ["O", 0.0536, 0.7038, 0.5017], ["O", 0.0833, 0.6491, 0.0959], ["O", 0.913, 0.2564, 0.2272]]}, "run_times": ["r²SCAN and HSE06 on the channel's crystal in our DFT code (8 atoms): 52 s on 16 vCPUs (AMD EPYC).", "melt and quench of the insulator on the channel with PET-MAD, 10 runs (268 atoms): 600 to 1,744 s each on 16 vCPUs (AMD EPYC, Intel Xeon).", "r²SCAN relaxation of the stack in our DFT code, 10 runs (268 atoms): 335 to 1,149 s each on 16 vCPUs (AMD EPYC, Intel Xeon).", "melt, quench and vibrations of the glass with PET-MAD, on its energy's gradient, 6 runs (115 atoms): 4,241 to 4,320 s each on 4 vCPUs (AMD EPYC).", "r²SCAN relaxation of the glass in our DFT code, 6 runs (115 atoms): 135 to 462 s each on 16 vCPUs (AMD EPYC, Intel Xeon).", "levels of the glass in our DFT code, once with HSE06 and twice with dielectric-dependent PBE0, 6 runs (115 atoms): 207 to 743 s each on 16 vCPUs (AMD EPYC, Intel Xeon)."]}